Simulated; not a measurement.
{"formula": "SrMgAg4Sn2", "space_group": "R-3m", "property": "optical response and colour of a metal", "method": {"name": "r²SCAN", "program": "dft", "known_error": "In our tests on 21 metals, its reflectance near 633 nm missed the measured one by 4 percentage points in the median, but by 19 to 28 in copper, TiN and AuAl₂, and in an earlier test by 38 in VN."}, "notes": ["The spectrum is that of independent particles, without local fields or spin–orbit coupling. The free electrons' damping isn't calculated, but taken as 0.1 eV. The transitions between bands are smeared by 0.1 eV, and their lifetimes, which would smooth peaks and dips, are left out.", "A reflectance is a flat surface's at normal incidence, and the colour is that of its mirror reflection in daylight. They and ε are means over polarisations. The film is free-standing and has that mean ε, and the sunlight is AM1.5G. The sphere is far smaller than the wavelength, and a value for a range is a mean over photon energy. The dip is the lowest clear local minimum from 390 to 750 nm, and its place is only rough.", "r²SCAN puts the filled d bands of Ag too high, so any transitions from them begin too low, in a true metal by some tenths of an eV.", "The lowest plasmon is taken as the first energy at which ε₁ rises through zero with an ε₂ under 2, or under 5 if that zero is sharp. The strongest peak of energy loss can lie far higher. Over 8 eV ε₁ often grazes zero, so the plasmon can be many eV wide, and another zero could have counted. Its energy hasn't been tested against measurement."], "structure": {"cell": {"a": 4.754, "c": 27.508}, "sites": [["Sr", "3a", 0, 0, 0], ["Mg", "3b", 0, 0, 0.5], ["Ag", "6c", 0, 0, 0.1389], ["Ag", "6c", 0, 0, 0.4029], ["Sn", "6c", 0, 0, 0.2475]], "relaxed_in": "r²SCAN", "starting_structure": "a calculated one from the Alexandria database"}, "values": {"unscreened_plasma_energy_of_free_electrons_eV": 4.63, "least_unscreened_plasma_energy_over_polarisations_eV": 3.25, "polarisation_of_plasmon_and_onset": "across c", "lowest_plasmon_eV": 10.8, "interband_onset_eV": null, "reflectance_percent": {"450 nm": 56, "550 nm": 58, "633 nm": 56, "650 nm": 56}, "permittivity_at_633_nm": {"ε1": -1.3, "ε2": 22}, "dip_in_reflectance": {"wavelength_nm": 500, "reflectance_percent": 54}, "interband_ε2": {"0.5 eV": 27, "0.75 eV": 22, "1 eV": 32, "1.25 eV": 33, "1.5 eV": 25, "2 eV": 21, "3 eV": 17, "5 eV": 2.7}, "plasmonic_quality_−ε1/ε2_at_633_nm": 0.06, "colour_CIELAB": {"L*": 80, "a*": 1, "b*": 0, "C*": 1}, "sunlight_absorbed_by_an_opaque_piece_percent": 39, "daylight_through_a_10_nm_film_percent": 22, "width_of_hyperbolic_range_eV": 0.0, "absorption_of_a_small_sphere_in_water_um2_per_um3": {"400 to 700 nm": 14, "700 to 1350 nm": 5.2}, "mean_interband_ε2_from_800_to_2500_nm": 28}, "ground_state": {"method": "r²SCAN", "program": "dft", "energy_above_hull_meV_per_atom": 92, "magnetic_order": "none"}, "notes_on_the_results": {"notes": ["The free electrons' plasma energy is 4.63 eV (5.2 across c and 3.3 along c). The plasmon is given for light polarised across c, where the crystal conducts best. With the transitions between bands, the lowest plasmon lies at 10.80 eV, where that polarisation's ε₁ rises through zero and ε₂, with the free electrons' part, is 1.1.", "Up to 8 eV, the mean ε₂ of the transitions between bands has a local peak of 34 at 1.2 eV. For light polarised across c, the ε₂ of the transitions between bands is already over 1 at 0.3 eV, the lowest energy that is looked at, so no onset is given. A clear window, in which it stays under 1 just above the plasmon, is looked for only where the plasmon lies under 5 eV.", "At 633 nm, depending on the polarisation, it reflects 55% across c and 58% along c, a contrast of 3 points.", "The absorption of a small sphere of it in water has no strong, clear peak between 0.5 and 5 eV, but rises to 186 μm² per μm³ by 5 eV. The sphere's plasmon needs ε₁ near −3.5 and a small ε₂.", "From 0.49 eV to 1.93 eV, ε₁ is negative for one polarisation and positive for another. But to count as hyperbolic it has to be larger in size than ε₂ in both, and no such range is 0.05 eV wide. Within that stretch it comes nearest at 0.73 eV, where ε is −28 + 31i across c and 21 + 22i along c."]}, "run_times": {"this_property": ["r²SCAN single point with independent-particle optics (8 atoms, 392 k-points, 119 bands, k·p interpolation between the k-points): 73 s on 4 vCPUs (AMD EPYC)."]}}